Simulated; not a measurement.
{"formula": "LiYF4", "space_group": "I4_1/a", "property": "relaxed structure and ground state", "method": {"name": "rev-vdW-DF2", "program": "VASP 6.6.1", "in_general": "The crystal is relaxed with density functional theory in VASP, a plane-wave PAW code, using rev-vdW-DF2, a nonlocal van der Waals functional, with spin. DFT starts from a learned potential's guess (PET-MAD or PET-OMat) where that lies near the starting structure, and from the starting structure too where the guess goes far. A few collinear magnetic orders are tried wherever a moment survives, and the relaxation keeps the starting symmetry unless such an order lowers it. All this is at 0 K, for perfectly ordered crystals, without zero-point energy, spin–orbit coupling or a Hubbard U. VASP gives the energies, forces and stresses, and our own optimiser moves the atoms and the cell, with the stress corrected for the finite cutoff."}, "structure": {"origin_choice": 2, "cell": {"a": 5.185, "c": 10.765}, "sites": [["Li", "4a", 0, 0.25, 0.125], ["Y", "4b", 0, 0.25, 0.625], ["F", "16f", 0.1648, 0.0308, 0.794]], "relaxed_in": "rev-vdW-DF2", "starting_structure": "a measured one from the Crystallography Open Database", "before_relaxation": {"space_group": "I4_1/a", "origin_choice": 2, "cell": {"a": 5.164, "c": 10.741}, "sites": [["Li", "4a", 0, 0.25, 0.125], ["Y", "4b", 0, 0.25, 0.625], ["F", "16f", 0.1645, 0.0317, 0.7937]]}}, "values": {"volume_Å3_per_atom": 12.06, "density_g_per_cm3": 3.94, "formation_energy_eV_per_atom": -3.905, "band_gap_eV": 7.96, "least_direct_gap_eV": 8.01, "magnetic_order": "none"}, "measured": ["Measured at an unlisted temperature: a = 5.164 Å and c = 10.741 Å (Garcia and Ryan, Acta Crystallographica C, 1993; COD 2001129). The relaxed volume is 1.0% larger. In the measured cell, the relaxed fractional coordinates put every atom within 0.01 Å of its measured place."], "notes_on_the_results": {"notes": ["Relaxed LiYF₄: space group I4_1/a, 12 atoms in the primitive cell, 12.06 Å³ per atom, 3.94 g/cm³", "Neighbours: Li has 4 F at 1.90 Å [LiF₄ tetrahedron, angles 102 to 125°]. Y has 8 F (4 at 2.25 and 4 at 2.31 Å) [YF₈ triangular dodecahedron]. F has 1 Li at 1.90 Å and 2 Y at 2.25 and 2.31 Å. The shortest Li–Y distance is 3.67 Å, Li–Li 3.74 Å and Y–Y 3.74 Å.", "Formation energy: −3.905 eV per atom, from bcc Li (space group Im-3m), hcp Y (space group P6_3/mmc) and F₂ molecules.", "Magnetism: no moments survive from a start with parallel spins.", "Band gap (rev-vdW-DF2): 7.96 eV, indirect, from the zone-boundary point k = (0, 0, 1) to Γ. The least direct gap is 8.01 eV, at Γ. Here k is in the reciprocal axes of the conventional cell."]}, "run_times": {"this_calculation": ["VASP, rev-vdW-DF2 single point, 2 runs (12 atoms): 56 s (128 k-points) and 70 s (32 k-points, spin-polarised, light settings) on 16 vCPUs (AMD EPYC).", "The learned potential PET-OMat, finite-difference Hessian to precondition DFT's relaxation (12 atoms): 12 s on 4 vCPUs (AMD EPYC).", "VASP, rev-vdW-DF2 relaxation (12 atoms, 32 k-points, 3 steps): 97 s on 16 vCPUs (Intel Xeon).", "VASP, rev-vdW-DF2 single point with band energies (12 atoms, 75 k-points, bands at 86 k-points): 90 s on 16 vCPUs (Intel Xeon).", "Together these used 84 vCPU-minutes."]}}